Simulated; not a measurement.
{"formula": "CaRh2Zn9", "space_group": "I4_1/amd", "property": "orbital make-up of the electronic states", "method": {"name": "r²SCAN, with Löwdin's projections of the states", "program": "our DFT code", "known_error": "In our tests on 61 crystals, our DFT code and VASP agreed within 0.05 eV on a centre and 1 point on a share nine times in ten, but another choice of orbitals often changes a share by 10 to 60% of itself, and typically moves a centre by 0.1 eV, or by 0.3 for an early metal's d and 0.7 for a metal's p."}, "notes": ["Our DFT code projects the states on free atoms' orbitals, made orthogonal by Löwdin's method, and our own script averages over energy, so counts and shares are approximate.", "A shell's centre is the mean energy of the middle 80% of its filled states, over all its element's atoms, and its marks are the means around their 10% and 90% points. Its count includes its share of the bonds, so a formally empty shell has one too.", "In our tests against measurement (in arXiv:1505.05245 and arXiv:2007.11150), r²SCAN put the d states of Zn and Cd 1.6 to 3.2 eV too high.", "Energies are from the Fermi level, and states are counted down to −12 eV, or −17 for Zn 3d. A shell may have gaps between its marks, so its centre is a mean and needn't be a level. Weight in a distant band can pull a mark far out, and the centre too.", "Densities of states are of both spins, and are converged to about 5%, except beside narrow peaks and in dips. Those at the Fermi level are averaged over about 0.1 eV, so beside a steep edge they take in its tail.", "The empty d shell of Ca is projected on for the shares, and not for the counts.", "The d shell of Ca is wide enough to take in part of the neighbours' states, so its weight at the Fermi level can be too high."], "caution": "Some of these results are doubtful; see the notes after them.", "values": {"filled_shells": {"Rh 4d": {"electrons_per_atom": 8.9, "centre_eV": -2.43, "lower_mark_eV": -4.8, "upper_mark_eV": -1.1}, "Zn 3d": {"electrons_per_atom": 10.0, "centre_eV": -7.57, "lower_mark_eV": -8.2, "upper_mark_eV": -7.0}}, "states_at_the_fermi_level_per_eV_per_atom": 0.41, "mean_states_per_eV_per_atom_in_ranges_from_the_fermi_level": {"−1.5 to 0 eV": 0.41, "−0.3 to 0 eV": 0.36, "0 to 0.3 eV": 0.41, "0 to 1.5 eV": 0.32}, "shares_at_the_fermi_level_percent": {"Rh 4d": 23, "Ca 3d": 10, "Zn 3d": 2, "the rest": 66}, "states_at_the_fermi_level_per_eV_per_atom_of_its_element": {"Ca 3d": 0.48, "Rh 4d": 0.55, "Zn 3d": 0.01}}, "structure": {"origin_choice": 2, "cell": {"a": 10.42, "c": 6.889}, "sites": [["Ca", "4a", 0, 0.75, 0.125], ["Rh", "8d", 0, 0, 0.5], ["Zn", "4b", 0, 0.25, 0.375], ["Zn", "32i", 0.1219, 0.0419, 0.1834]], "relaxed_in": "r²SCAN", "starting_structure": "a calculated one from the Alexandria database"}, "ground_state": {"method": "r²SCAN", "program": "our DFT code", "energy_above_hull_meV_per_atom": 22, "magnetic_order": "none"}, "notes_on_the_results": {"notes": ["Within 1.5 eV of the Fermi level the density of states, per eV and atom and averaged over about 0.1 eV, is highest (0.70) at the lower end of that range. Within 1.5 eV of the Fermi level it is lowest (0.18) at +1.35 eV.", "The rest of the states lies in shells that aren't named, such as most elements' outer s, or in no orbital, as between the atoms. At the Fermi level it is so large that the named shells are a poor description. Most metals' empty p shells aren't projected on, so their neighbours' counts and shares take in part of that weight."]}, "run_times": {"this_property": ["Our DFT code, r²SCAN single point with density of states, 2 runs (24 atoms, 6×6×6 k-mesh, 12×12×12 k-mesh for the density of states): 79 to 96 s each on 16 vCPUs (Intel Xeon).", "Of these, the runs added for the analysis of the shells (methods run: r²SCAN) used 26 vCPU-minutes.", "Of these, the runs added for the analysis of the Fermi level (methods run: r²SCAN) used 21 vCPU-minutes.", "A calculation may also rest on runs that weren't added for it."]}}